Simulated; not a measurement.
{"formula": "W", "space_group": "Im-3m", "property": "sound speeds, the Debye temperature, and rough estimates of the thermal conductivity", "method": {"name": "Christoffel's equation for sound, starting from the crystal as relaxed in PBE+D3", "program": "dft", "run_in": "PBE+D3", "by_quantity": ["Debye temperature, longitudinal speed of sound, transverse speed of sound: PBE+D3, from the elastic constants"], "in_general": "The elastic constants, from strained cells in the ground state's own method, give the speeds and the Debye temperature. Cahill's model gives the conductivity of a glass, and Slack's formula a rough one for the crystal, with no scattering calculated and the anharmonicity guessed from Poisson's ratio. In our test on 51 measured crystals, with r²SCAN's elastic constants, Slack's was typically off by a factor of 2.6, either way. The ground state's own program gives the stresses. Our own scripts fit the elastic constants to them, and apply the published formulas."}, "values": {"longitudinal_sound_speed_of_a_polycrystal_in_km/s": 5.26, "shear_sound_speed_of_a_polycrystal_in_km/s": 2.89, "Debye_mean_of_the_sound_speeds_in_km/s": 3.22, "highest_sound_speed_in_any_direction_in_km/s": 5.32, "lowest_sound_speed_in_any_direction_in_km/s": 2.83, "acoustic_impedance_of_a_polycrystal_in_MRayl": 101.9, "Debye_temperature_from_the_elastic_constants_in_K": 382, "least_lattice_thermal_conductivity_at_300_K_by_Cahill's_model_in_W/(m_K)": 0.88, "lattice_thermal_conductivity_at_300_K_by_Slack's_formula_in_W/(m_K)": null}, "structure": {"cell": {"a": 3.159}, "sites": [["W", "2a", 0, 0, 0]], "relaxed_in": "PBE+D3", "starting_structure": "a measured one from the Crystallography Open Database"}, "notes_on_the_results": {"notes": ["Sound, from the elastic constants by the DFT code's PBE+D3: in a polycrystal 5.26 km/s lengthwise and 2.89 in shear, from a bulk modulus of 322 GPa, a shear modulus of 161 GPa and a density of 19.36 g/cm³. Its acoustic impedance is 101.9 MRayl.", "The three waves' speeds in km/s are 5.32, 2.83 and 2.83 along a. Over all directions they range from 2.83 to 5.32.", "Debye temperature: 382 K, from a mean speed of 3.22 km/s, which is over the single crystal's directions and weights the slowest waves most.", "Cahill's model gives 0.88 W/(m K) at 300 K for the conductivity that its lattice would have as a glass, which is roughly the least that it could have.", "In PBE+D3 it is a metal, whose electrons carry and scatter heat, so Slack's estimate is left out."]}, "run_times": {"this_calculation": ["PBE+D3 relaxation in a fixed cell for the elastic constants, 2 runs (1 atom, 30×30×30 k-mesh, 1 step): 6 to 14 s each on 4 vCPUs."]}}